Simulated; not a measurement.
{"formula": "NiAgSb6", "space_group": "C2/m", "property": "electric field gradients and quadrupole couplings", "method": {"name": "r²SCAN+rVV10", "program": "our DFT code", "known_error": "In our tests on 74 crystals, 83 quadrupole couplings of various elements lay typically 10% from the measured ones, and within 25% four times in five, though small ones can be far off."}, "notes": ["The gradients are for atoms at rest. Vzz is the tensor's principal value of largest size. A coupling is the size of eQVzz/h, for the isotope's tabulated quadrupole moment Q (Stone, IAEA, INDC(NDS)-0833, 2021). A site's number counts its element's sites in the structure's order.", "Spin–orbit coupling is left out, which can move the gradients at and beside Sb. In our tests it moved some heavy elements' by next to nothing, and Bi's in Bi₂Se₃ by over half.", "The gradient at Ni is less sure than the known error says. In our repeats of gradients over 0.3 × 10²¹ V/m² that passed our other checks, our DFT code's and VASP's sizes differed by over a quarter at 17 of 48 sites of Ni and 12 of 44 of Ir, against 4% of all others."], "caution": "Some of these results are doubtful; see the notes after them.", "structure": {"cell": {"a": 13.278, "b": 9.378, "c": 9.488, "beta": 134.38}, "sites": [["Ni", "4e", 0.25, 0.25, 0], ["Ag", "4f", 0.25, 0.25, 0.5], ["Sb", "4i", 0.1391, 0, 0.2888], ["Sb", "4i", 0.1677, 0, 0.0109], ["Sb", "8j", 0.0146, 0.3444, 0.861], ["Sb", "8j", 0.1539, 0.1552, 0.6697]], "relaxed_in": "r²SCAN+rVV10", "starting_structure": "a calculated one from the Alexandria database"}, "values": {"sites": {"Ni": {"Vzz_1e21_V_per_m2": -0.73, "asymmetry": 0.32, "isotope": "61Ni", "quadrupole_coupling_size_MHz": 2.84, "highest_NQR_line_MHz": 1.45}, "Ag": {"Vzz_1e21_V_per_m2": 2.42, "asymmetry": 0.25}, "Sb1": {"Vzz_1e21_V_per_m2": 7.33, "asymmetry": 0.03, "Vzz_axis": "along a", "isotope": "121Sb", "quadrupole_coupling_size_MHz": 96.2, "highest_NQR_line_MHz": 28.9}, "Sb2": {"Vzz_1e21_V_per_m2": -10.9, "asymmetry": 0.55, "Vzz_axis": "along b", "isotope": "121Sb", "quadrupole_coupling_size_MHz": 143, "highest_NQR_line_MHz": 40.8}, "Sb3": {"Vzz_1e21_V_per_m2": -8.76, "asymmetry": 0.96, "Vzz_axis": "at 19° to its shortest bond (to Ni)", "isotope": "121Sb", "quadrupole_coupling_size_MHz": 115, "highest_NQR_line_MHz": 30.6}, "Sb4": {"Vzz_1e21_V_per_m2": 8.9, "asymmetry": 0.96, "Vzz_axis": "at 83° to its shortest bond (to Ni)", "isotope": "121Sb", "quadrupole_coupling_size_MHz": 117, "highest_NQR_line_MHz": 31.1}}}, "ground_state": {"method": "r²SCAN+rVV10", "program": "our DFT code", "energy_above_hull_meV_per_atom": 89, "magnetic_order": "none"}, "notes_on_the_results": {"notes": ["By Löwdin's projections, Sb2's p orbital along the axis of Vzz holds 1.18 electrons, and the two across it 1.03 each on average; Sb3's p orbital along the axis of Vzz holds 1.19 electrons, and the two across it 1.06 each on average; Sb4's p orbital along the axis of Vzz holds 1.02 electrons, and the two across it 1.14 each on average. These counts move charge from anions to cations, so they compare only between sites with like neighbours, and to about 0.03 electron. In our tests an imbalance of under 0.2 electron followed the gradient poorly.", "At Ni and Ag, a coarser mesh of k-points may change the gradient by up to a quarter, or by 0.04 × 10²¹ V/m² where it is small.", "Where the asymmetry is near 1, Vzz's sign and axis say little."]}, "run_times": {"this_property": ["Our DFT code, r²SCAN+rVV10 single point with electric field gradients, 2 runs (16 atoms): 27 s (6×6×6 k-mesh) and 63 s (500 k-points) on 16 vCPUs (Intel Xeon).", "Our DFT code, r²SCAN+rVV10 single point (16 atoms, 6×6×6 k-mesh): 73 s on 16 vCPUs (Intel Xeon).", "Together these used 43 vCPU-minutes."]}}